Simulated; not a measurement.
{"material": "amorphous SiO₂/largely crystalline HfO₂ with an oxide layer of 75% La and 25% Dy", "family": "dipole layers between amorphous silica and largely crystalline hafnia", "design": {"dopant": "La", "codopant": "Dy", "share": 25}, "added_cations_1e14_per_cm2": {"Dy": 1.81, "La": 5.44}, "method": "Learned potentials made this structure. NEP89 quenched the two films, and PET-MAD relaxed them, and then, with every mass set to 25 u, melted the middle of the stack at 5000 K, held it at 3200 K for 4.5 ps, cooled it to 1400 K in 9 ps and then to 100 K, and relaxed it. r²SCAN in our DFT code at 500 eV (PAW, Γ point, dipole correction) then relaxed it for up to 12 steps, towards 0.12 eV/Å. Atoms tagged 0 stayed where the potentials put them, and those tagged 2 moved as one body. The undoped stacks' and crystalline oxides' values were calculated beforehand in our DFT code, with the same PAW files. A threshold shift is the vacuum step of a blank, which is the same stack with a layer of HfO₂, less this stack's. The learned potential is poor for open 4f shells, so it melted Y in place of Dy, and only the DFT relaxation tells the two apart. There Dy is trivalent, with its 4f electrons held in the core, so their levels are left out of the gap.", "check_against_measurements": "This method missed its check: for six elements, differences between mean shifts were 0.32 V off, where 0.25 was allowed and predicting no change gives 0.44. That supports a large change's direction, and not its size. The other quantities are unchecked. Measured with Dy alone, in other stacks: about −0.25 V from a 1 nm cap, of which an unknown share reached the interface (Van Elshocht et al., Journal of Vacuum Science and Technology B 27, 209, 2009).", "limits": "There is no silicon channel, gate metal or fixed charge, and the layer was put at the interface by hand. The potentials have no explicit long-range electrostatics. PET-MAD's energies favour large dipoles more than r²SCAN's do, so it probably exaggerates differences between layers. The slab's free faces can set its gap. The melt's height is fixed by an assumed volume for each oxide, which the added thickness mostly repeats.", "note": "This is one small glass. Its step scatters from glass to glass by 0.6 to 1.2 V, depending on the layer, so only the mean of many is a prediction. A state's shares are as our DFT code divides it among the atoms, and another division would give other shares.", "caution": "Some of these results are doubtful; see the notes after them.", "zero_of_the_shifts": "The blank only adds HfO₂ to HfO₂, which should shift nothing, yet its vacuum step lies 0.26 ± 0.05 V from that of the stack with no layer, for an unknown cause. So the zero of these shifts is unsure by about that much, and those from the blank were mostly more negative than the measured ones.", "threshold_shift_of_all_cells_V": {"mean": -0.62, "standard_error": 0.06, "cells": 127, "mean_from_the_stack_with_no_layer": -0.359}, "r2SCAN": {"vacuum_step_hafnia_less_silica_eV": -0.654, "slab_gap_eV": 4.49, "highest_filled_state_shares": {"Si": 0.0, "O": 0.95, "Hf": 0.04, "Dy": 0.0, "La": 0.0}, "lowest_empty_state_shares": {"Si": 0.01, "O": 0.41, "Hf": 0.55, "Dy": 0.0, "La": 0.03}, "threshold_shift_V": -0.764, "largest_force_left_eV_per_angstrom": 0.326, "dopants": {"Dy": {"effective_coordination_number": 6.15, "oxygen_bond_angstrom": 2.316, "share_of_its_oxygens_on_Si": 0.5, "share_of_its_oxygens_on_Hf": 0.42}, "La": {"effective_coordination_number": 5.16, "oxygen_bond_angstrom": 2.4, "share_of_its_oxygens_on_Si": 0.33, "share_of_its_oxygens_on_Hf": 0.74}}, "Si_O_Si_bridges": 42, "oxygens_on_one_Si": 12, "O_O_bonds": 0}, "structure_from_the_learned_potentials": {"cell_angstrom": [10.5, 10.5, 29.0], "elements": "Si O O Si Si Si Si O O Si Si O Si O O O O O O Si O O Si O O O O Si O Si O Si O O O O O O Si O O O Si O Si O Si Si O Si O Si Si O O Si O O O O O O O Si O Si O O O O O O O O O Hf Hf Hf O O O Hf O Hf O Hf O Hf Hf Hf O O O Hf O O Hf Hf O O Hf Hf O O O Hf O O Hf O O Hf O O O O O Hf Hf O O Hf O O Hf O O Hf Hf O O O O O O O O O O O Hf O O O Dy O O La O La La O La O O O O Dy O O O La La O", "tags": "00011000001101010111011001100101111101110100111110001101111001001010101012121222221222212211211211212121112211121121212211221222211121121121112211111111111111111111", "positions_angstrom": [[0.76, 0.581, 5.757], [4.452, 4.374, 7.923], [8.65, 3.185, 6.646], [6.776, 4.064, 15.097], [9.454, 3.945, 10.43], [4.683, 7.5, 6.456], [5.706, 1.906, 5.849], [0.191, 9.733, 6.464], [2.17, 0.05, 5.104], [8.631, 1.666, 6.057], [6.12, 7.098, 10.377], [4.493, 7.502, 10.293], [9.533, 9.768, 7.606], [10.096, 7.498, 15.374], [4.379, 6.017, 5.844], [10.356, 5.034, 11.284], [1.183, 1.844, 6.682], [3.306, 2.027, 12.1], [7.975, 4.136, 11.058], [9.348, 0.94, 11.391], [5.341, 3.475, 5.585], [5.759, 10.146, 9.186], [6.609, 4.367, 11.878], [3.704, 10.429, 7.359], [3.813, 7.754, 7.812], [8.03, 0.296, 10.602], [10.474, 7.661, 10.743], [9.352, 4.511, 7.25], [2.787, 3.875, 5.946], [10.487, 6.538, 11.923], [4.206, 8.718, 5.466], [8.817, 7.685, 14.257], [10.406, 9.675, 8.935], [9.218, 6.934, 12.868], [7.795, 6.686, 15.045], [8.931, 1.293, 12.91], [7.197, 1.58, 5.307], [6.791, 8.452, 10.946], [3.167, 4.457, 8.979], [6.067, 5.832, 11.379], [8.646, 0.603, 7.299], [3.611, 4.002, 10.435], [1.56, 3.396, 6.893], [2.054, 3.38, 8.439], [3.196, 7.487, 9.275], [6.745, 4.48, 13.49], [0.547, 9.099, 10.276], [4.224, 2.579, 10.929], [2.173, 8.638, 9.95], [7.62, 7.162, 7.605], [9.89, 1.242, 5.064], [4.726, 0.668, 8.389], [6.567, 10.064, 10.636], [5.683, 3.069, 11.502], [8.622, 8.436, 7.602], [2.852, 1.332, 13.522], [6.958, 6.733, 9.04], [4.151, 1.569, 9.633], [5.955, 2.686, 15.202], [9.582, 4.357, 8.846], [0.354, 4.46, 6.614], [2.235, 10.395, 13.136], [4.675, 0.869, 5.13], [4.265, 4.461, 6.298], [4.185, 1.124, 14.432], [3.661, 10.243, 5.734], [2.573, 5.983, 9.172], [8.454, 5.859, 7.021], [1.323, 6.643, 12.849], [5.608, 1.663, 7.466], [9.834, 2.364, 10.657], [6.298, 7.531, 6.718], [5.189, 6.802, 18.309], [6.576, 1.437, 23.934], [4.907, 8.431, 20.336], [5.138, 1.436, 22.408], [9.129, 5.82, 16.387], [10.394, 4.931, 22.404], [6.251, 10.184, 22.121], [9.021, 4.93, 23.872], [3.725, 6.691, 21.929], [10.388, 1.435, 22.405], [7.854, 6.071, 17.917], [5.136, 8.437, 22.414], [3.723, 10.189, 21.926], [7.724, 10.184, 23.506], [8.983, 3.175, 21.921], [3.604, 6.687, 19.727], [7.726, 6.683, 23.506], [7.727, 3.18, 23.504], [2.513, 6.306, 17.937], [4.943, 4.94, 20.225], [3.765, 8.441, 23.886], [1.107, 4.887, 18.448], [0.571, 5.041, 16.004], [8.976, 6.685, 21.922], [3.431, 10.322, 19.745], [9.018, 9.924, 19.858], [1.324, 8.436, 23.933], [10.239, 4.951, 20.218], [2.474, 6.685, 23.511], [8.88, 3.354, 19.8], [6.26, 3.184, 22.113], [10.495, 1.1, 16.419], [9.843, 1.417, 20.076], [3.512, 3.118, 19.771], [1.01, 3.183, 22.113], [6.582, 4.932, 23.934], [0.783, 1.435, 18.306], [7.338, 3.094, 18.568], [2.4, 4.881, 20.003], [2.476, 3.183, 23.507], [10.136, 3.35, 18.234], [10.179, 8.306, 20.329], [1.003, 6.685, 22.12], [2.523, 8.43, 19.618], [1.001, 10.186, 22.12], [6.16, 8.67, 18.69], [2.472, 10.186, 23.51], [9.017, 8.435, 23.877], [3.38, 5.334, 14.823], [1.712, 6.33, 14.821], [3.767, 1.436, 23.882], [3.732, 3.182, 21.925], [6.233, 4.882, 18.597], [6.252, 6.686, 22.123], [1.33, 4.933, 23.933], [10.388, 8.436, 22.406], [5.143, 4.933, 22.41], [7.656, 5.029, 20.142], [5.97, 4.98, 16.197], [2.194, 1.541, 19.999], [8.973, 10.186, 21.919], [4.732, 3.436, 18.1], [4.801, 1.481, 20.209], [6.577, 8.434, 23.936], [7.724, 8.237, 19.867], [10.176, 9.947, 18.251], [1.324, 1.439, 23.935], [6.761, 8.621, 16.785], [8.954, 6.617, 19.755], [4.794, 10.078, 18.259], [3.77, 4.934, 23.878], [9.017, 1.43, 23.879], [6.394, 0.412, 14.008], [2.147, 3.126, 17.915], [10.277, 6.528, 18.09], [10.005, 2.359, 14.764], [8.373, 9.212, 14.279], [3.759, 8.942, 12.625], [3.613, 3.34, 15.833], [1.88, 2.381, 14.31], [1.476, 8.452, 17.562], [7.532, 10.432, 18.591], [5.641, 0.074, 11.857], [2.264, 0.092, 17.99], [0.094, 10.31, 11.29], [8.683, 9.843, 16.487], [2.642, 7.91, 15.434], [8.371, 4.059, 15.544], [7.612, 0.925, 15.792], [6.073, 1.458, 17.579], [5.252, 7.217, 15.712], [5.327, 8.902, 14.107]]}, "structure_after_r2SCAN": {"cell_angstrom": [10.5, 10.5, 29.0], "elements": "Si O O Si Si Si Si O O Si Si O Si O O O O O O Si O O Si O O O O Si O Si O Si O O O O O O Si O O O Si O Si O Si Si O Si O Si Si O O Si O O O O O O O Si O Si O O O O O O O O O Hf Hf Hf O O O Hf O Hf O Hf O Hf Hf Hf O O O Hf O O Hf Hf O O Hf Hf O O O Hf O O Hf O O Hf O O O O O Hf Hf O O Hf O O Hf O O Hf Hf O O O O O O O O O O O Hf O O O Dy O O La O La La O La O O O O Dy O O O La La O", "tags": "00011000001101010111011001100101111101110100111110001101111001001010101012121222221222212211211211212121112211121121212211221222211121121121112211111111111111111111", "positions_angstrom": [[0.76, 0.581, 5.757], [4.452, 4.374, 7.923], [8.65, 3.185, 6.646], [7.117, 3.452, 14.785], [9.634, 3.789, 10.361], [4.683, 7.5, 6.456], [5.706, 1.906, 5.849], [0.191, 9.733, 6.464], [2.17, 0.05, 5.104], [8.631, 1.666, 6.057], [6.2, 7.03, 10.364], [4.574, 7.394, 10.301], [9.533, 9.768, 7.606], [10.284, 7.198, 15.253], [4.379, 6.017, 5.844], [10.762, 4.747, 11.06], [1.183, 1.844, 6.682], [3.691, 2.062, 12.164], [8.259, 4.11, 11.126], [9.384, 0.752, 11.215], [5.341, 3.475, 5.585], [5.756, 10.098, 9.107], [6.793, 4.263, 11.736], [3.704, 10.429, 7.359], [3.813, 7.754, 7.812], [8.12, 0.177, 10.32], [10.667, 7.459, 10.517], [9.352, 4.511, 7.25], [2.787, 3.875, 5.946], [10.923, 6.275, 11.605], [4.206, 8.718, 5.466], [9.15, 7.262, 13.997], [10.479, 9.618, 8.88], [9.766, 6.541, 12.698], [8.162, 6.134, 14.63], [8.89, 1.012, 12.726], [7.197, 1.58, 5.307], [6.909, 8.396, 10.827], [3.178, 4.438, 8.993], [6.271, 5.782, 11.391], [8.646, 0.603, 7.299], [3.644, 3.974, 10.442], [1.56, 3.396, 6.893], [2.054, 3.38, 8.439], [3.272, 7.451, 9.291], [6.796, 4.167, 13.343], [0.65, 8.982, 10.184], [4.38, 2.581, 10.85], [2.282, 8.626, 9.902], [7.62, 7.162, 7.605], [9.89, 1.242, 5.064], [4.726, 0.668, 8.389], [6.637, 9.996, 10.499], [5.903, 3.07, 11.105], [8.622, 8.436, 7.602], [3.048, 1.103, 13.304], [6.966, 6.641, 8.999], [4.136, 1.548, 9.61], [6.383, 2.021, 14.793], [9.582, 4.357, 8.846], [0.354, 4.46, 6.614], [2.343, 10.318, 12.685], [4.675, 0.869, 5.13], [4.265, 4.461, 6.298], [4.252, 0.579, 14.267], [3.661, 10.243, 5.734], [2.604, 5.966, 9.184], [8.454, 5.859, 7.021], [1.865, 6.364, 12.371], [5.608, 1.663, 7.466], [9.916, 2.184, 10.534], [6.298, 7.531, 6.718], [5.677, 6.065, 17.915], [7.101, 0.641, 23.533], [5.411, 7.653, 19.943], [5.663, 0.64, 22.007], [9.553, 5.294, 15.979], [10.919, 4.136, 22.003], [6.776, 9.389, 21.72], [9.546, 4.134, 23.471], [4.25, 5.896, 21.528], [10.913, 0.64, 22.004], [8.313, 5.406, 17.544], [5.661, 7.641, 22.013], [4.248, 9.393, 21.525], [8.249, 9.388, 23.105], [9.508, 2.38, 21.52], [4.118, 5.915, 19.328], [8.251, 5.888, 23.105], [8.252, 2.385, 23.103], [3.007, 5.486, 17.514], [5.459, 4.174, 19.828], [4.29, 7.645, 23.485], [1.604, 4.123, 18.144], [0.9, 4.578, 15.328], [9.501, 5.89, 21.52], [3.939, 9.509, 19.352], [9.537, 9.138, 19.487], [1.849, 7.64, 23.532], [10.752, 4.159, 19.828], [2.999, 5.89, 23.11], [9.39, 2.571, 19.38], [6.784, 2.388, 21.712], [11.029, 0.309, 16.059], [10.372, 0.649, 19.672], [4.011, 2.324, 19.409], [1.535, 2.388, 21.712], [7.107, 4.136, 23.533], [1.304, 0.64, 17.925], [7.836, 2.344, 18.167], [2.91, 4.114, 19.654], [3.0, 2.388, 23.106], [10.624, 2.601, 17.786], [10.702, 7.512, 19.923], [1.528, 5.89, 21.719], [3.026, 7.627, 19.2], [1.526, 9.391, 21.719], [6.687, 7.889, 18.313], [2.996, 9.391, 23.109], [9.542, 7.64, 23.475], [3.924, 4.74, 14.343], [2.245, 5.619, 14.235], [4.292, 0.64, 23.481], [4.257, 2.386, 21.524], [6.736, 4.132, 18.21], [6.776, 5.891, 21.721], [1.855, 4.137, 23.532], [10.913, 7.641, 22.005], [5.668, 4.137, 22.008], [8.183, 4.252, 19.735], [6.343, 4.27, 15.965], [2.712, 0.744, 19.618], [9.498, 9.391, 21.518], [5.218, 2.655, 17.751], [5.322, 0.688, 19.797], [7.102, 7.639, 23.535], [8.24, 7.469, 19.51], [10.696, 9.175, 17.892], [1.849, 0.643, 23.534], [7.287, 7.948, 16.414], [9.458, 5.849, 19.371], [5.293, 9.27, 17.87], [4.295, 4.139, 23.477], [9.542, 0.635, 23.478], [6.918, -0.074, 13.731], [2.629, 2.38, 17.569], [10.775, 5.737, 17.702], [10.285, 1.782, 14.629], [8.671, 8.768, 13.91], [3.796, 8.678, 12.868], [4.077, 2.766, 15.566], [2.111, 2.112, 14.172], [1.932, 7.664, 17.146], [8.041, 9.68, 18.258], [5.847, 0.03, 11.772], [2.766, -0.709, 17.61], [0.101, 10.111, 11.237], [9.201, 9.224, 16.188], [3.006, 7.293, 14.894], [8.714, 3.543, 15.15], [8.182, 0.414, 15.552], [6.535, 0.689, 17.256], [5.79, 6.591, 15.271], [5.693, 8.496, 13.936]]}, "notes_on_the_results": {"known_limit": "Where our DFT code holds a lanthanide's 4f shell in the core, it uses pslibrary's PAW files with an added f projector. That projector was set by agreement with VASP, so a repeat in VASP isn't wholly independent. "}, "run_times": ["melt and quench of 2 cells with the learned potential PET-MAD, 64 runs (164 atoms): 2,838 to 6,521 s each on 4 vCPUs (AMD EPYC, Intel Xeon).", "r²SCAN relaxation in our DFT code, 127 runs (164 atoms): 148 to 838 s each on 16 vCPUs (AMD EPYC, Intel Xeon).", "HSE06 single point in our DFT code, 4 runs (164 atoms): 502 to 893 s each on 16 vCPUs (AMD EPYC, Intel Xeon)."]}